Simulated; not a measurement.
{"material": "amorphous Ta₅₅Zr₃₁Ti₁₄ oxide", "family": "optical oxide films and glasses", "design": {"base": "Ta", "second": "Zr", "second_percent": 31, "third": "Ti", "third_percent": 14, "fourth": null, "fourth_percent": 0}, "nominal_atomic_percent": {"O": 69.47, "Ta": 16.79, "Ti": 4.27, "Zr": 9.47}, "method": "One cell of this glass, which learned potentials quenched from the melt and DFT then relaxed. One cell's values scatter about the glass's. Springs kept the hot anions from pairing. So fast a quench leaves more disorder than a real glass has, and the composition may really crystallise or unmix. VASP then calculated the cells in r²SCAN+rVV10 at one k-point, without spin. A cell counts as relaxed if no force is over 0.15 eV/Å. A learned potential proposes how the ions follow a strain or a field, and directions in which it slides are pinned. That can leave one cell's modulus a fifth too high. The moduli are Voigt's averages, an upper bound. Neighbours are counted within 1.32 times the cation's usual distance to its three nearest anions, and their means are over the cations. The mean bond length averages each kind of bond's median. The formation energy is from the elements' crystals and molecules, whose runs had their own cutoff and k-meshes, with no correction. The electrons' responses are plain r²SCAN's. The spectrum is of independent electrons on a finer mesh, with the empty bands raised by HSE06's shift. Tauc's line is fitted where α is 30,000 to 200,000 per cm, and no gap is given where it ends well below the cells' lowest transitions. The index is at 633 nm, from ε∞ in a finite field, with that spectrum's dispersion.", "check_against_measurements": {"summary": "Against measurements on dense films and bulk glasses of oxides and oxynitrides, this method's mean error, and its root-mean-square error in a change, were: density 1% low and 5% (45 cases); Young's modulus 18% low and 21% (29 cases); index 1% high and 3% (34 cases); dielectric constant κ 3% low and 37% (76 cases); Tauc gap 13% low and 23% (31 cases, and 1 with no value). Over amorphous materials of all sorts, they were 1% high and 2% for 50 bond lengths, and 1% high and 13% for 53 coordination numbers. No formation energy or thermal conductivity was compared.", "properties": {"density": {"bar": "met", "least_change_taken_as_resolved": "12%"}, "Young's modulus": {"bar": "missed, with an error in a change of 21% (23% among films), against a bar of 11% and 64% for predicting no change", "least_change_taken_as_resolved": "26%"}, "refractive index": {"bar": "missed, with an error in a change of 4.1% among films, against a bar of 3.5% and 19% for predicting no change", "least_change_taken_as_resolved": "7%"}, "dielectric constant κ": {"bar": "missed, with an error in a change of 37% (45% among films), against a bar of 15% and 90% for predicting no change", "least_change_taken_as_resolved": "57%"}, "Tauc gap": {"bar": "missed, with an error in a change of 23%, against a bar of 9% and 39% for predicting no change", "least_change_taken_as_resolved": "26%"}, "mean bond length": {"bar": "missed, with an error in a change of 2.7% among films, against a bar of 2% and 22% for predicting no change", "least_change_taken_as_resolved": "4%"}, "mean coordination number": {"bar": "missed, with an error in a change of 13% (15% among films), against a bar of 10% and 69% for predicting no change", "least_change_taken_as_resolved": "17%"}}}, "known_limit": "In the comparison with measurements, five of nine films with much La or Zr had a calculated κ of 1.6 to 1.8 times the measured one, though two of LaLuO₃ had a third too little. So a rise in κ that comes from adding either may not be real.", "atoms_in_the_cell": {"O": 68, "Ta": 16, "Ti": 5, "Zr": 9}, "density_g_per_cm3": 6.409, "youngs_modulus_gpa": 88.873, "mean_coordination": 5.667, "mean_bond_length_angstrom": 1.996, "formation_energy_ev_per_atom": -3.222, "static_dielectric_constant": 20.568, "refractive_index": 2.144, "tauc_gap_ev": 4.33, "bulk_modulus_gpa": 75.703, "shear_modulus_gpa": 34.068, "electronic_dielectric_constant": 4.406, "hse06_gap_between_levels_at_gamma_ev": 4.438, "failures": [], "structure_from_the_learned_potential": {"cubic_cell_side_angstrom": 10.969, "positions_angstrom": {"O": [[3.551, 5.562, 9.821], [4.038, 3.121, 10.066], [8.117, 7.196, 0.145], [9.901, 2.935, 1.236], [10.606, 0.343, 0.738], [3.479, 3.219, 7.21], [6.273, 3.966, 8.684], [2.718, 10.672, 0.687], [9.937, 5.451, 1.355], [8.453, 10.709, 7.586], [5.992, 6.455, 10.072], [9.942, 2.08, 5.316], [9.292, 0.923, 3.091], [9.402, 8.471, 8.737], [10.246, 1.034, 9.324], [10.65, 7.69, 6.251], [2.488, 4.96, 1.758], [2.24, 1.429, 9.799], [5.876, 8.561, 1.468], [6.564, 1.388, 6.235], [8.762, 3.39, 9.707], [6.274, 3.863, 0.589], [6.505, 9.692, 4.749], [8.098, 8.204, 6.458], [10.647, 8.385, 0.738], [0.283, 10.322, 7.218], [5.112, 10.568, 0.197], [3.66, 6.9, 3.596], [5.024, 1.796, 3.885], [6.309, 6.643, 4.909], [7.287, 4.342, 6.198], [3.329, 4.256, 4.64], [1.86, 9.327, 5.158], [7.259, 9.425, 10.157], [3.78, 8.059, 10.6], [9.357, 4.912, 4.225], [0.618, 3.631, 2.883], [8.464, 9.62, 1.777], [4.257, 0.044, 5.69], [5.566, 4.353, 3.188], [1.038, 9.97, 9.814], [1.179, 6.123, 0.08], [8.16, 6.023, 8.547], [4.67, 5.988, 1.309], [4.452, 8.532, 6.072], [0.33, 6.807, 3.335], [7.748, 3.126, 3.288], [2.357, 8.204, 1.61], [7.474, 6.285, 2.471], [4.923, 0.983, 8.91], [7.728, 1.1, 0.285], [1.883, 6.494, 5.408], [8.888, 2.445, 7.435], [1.656, 5.043, 7.907], [2.693, 0.359, 7.495], [9.834, 4.789, 7.002], [3.983, 9.874, 2.979], [0.864, 3.517, 10.584], [9.199, 8.201, 3.707], [0.852, 4.133, 5.578], [4.15, 5.975, 7.11], [2.846, 8.507, 8.052], [9.307, 10.394, 5.277], [0.87, 2.408, 7.865], [6.426, 0.336, 2.432], [0.452, 9.767, 2.893], [6.13, 7.986, 8.006], [4.375, 1.958, 1.251]], "Ta": [[3.843, 5.153, 3.105], [6.364, 6.826, 1.068], [2.984, 9.645, 6.562], [9.332, 1.938, 10.724], [5.225, 10.902, 3.909], [0.762, 9.903, 0.745], [9.593, 10.059, 3.352], [2.735, 5.026, 6.348], [0.524, 4.482, 1.192], [6.319, 8.167, 5.885], [9.729, 9.121, 6.961], [8.049, 4.244, 7.967], [0.935, 0.46, 8.622], [7.74, 7.757, 9.266], [3.957, 1.115, 10.626], [8.377, 1.01, 6.306]], "Ti": [[7.093, 10.32, 0.747], [2.821, 6.522, 0.418], [3.965, 9.318, 1.079], [10.688, 3.198, 6.669], [5.362, 4.459, 10.173]], "Zr": [[2.238, 3.582, 9.129], [4.291, 7.241, 8.684], [4.59, 1.562, 7.089], [9.46, 7.282, 1.916], [9.79, 2.855, 3.363], [6.101, 2.456, 2.222], [10.82, 5.944, 5.25], [1.887, 7.988, 3.651], [7.324, 4.927, 4.284]]}}, "structure_relaxed_by_dft": {"cubic_cell_side_angstrom": 10.932, "positions_angstrom": {"O": [[3.455, 5.502, 9.785], [3.979, 3.121, 10.081], [8.053, 7.206, 0.043], [9.804, 2.921, 1.272], [10.569, 0.368, 0.752], [3.446, 3.238, 7.238], [6.224, 3.843, 8.613], [2.719, 10.63, 0.733], [9.854, 5.418, 1.349], [8.587, 10.742, 7.603], [5.879, 6.342, 9.973], [9.973, 2.02, 5.323], [9.175, 0.884, 3.164], [9.546, 8.465, 8.779], [10.225, 1.013, 9.279], [10.478, 7.646, 6.158], [2.447, 4.874, 1.694], [2.215, 1.439, 9.816], [5.871, 8.498, 1.364], [6.547, 1.345, 6.262], [8.733, 3.385, 9.651], [6.281, 3.9, 0.576], [6.604, 9.763, 4.848], [7.971, 8.307, 6.878], [10.647, 8.351, 0.703], [0.491, 10.188, 7.197], [5.099, 10.534, 0.221], [3.66, 6.797, 3.599], [5.099, 1.795, 3.873], [6.449, 6.731, 4.946], [7.236, 4.343, 6.155], [3.288, 4.198, 4.604], [1.826, 9.336, 5.074], [7.262, 9.437, 10.036], [3.727, 8.02, 10.552], [9.318, 4.854, 4.213], [0.611, 3.604, 2.878], [8.45, 9.574, 1.721], [4.223, 0.1, 5.676], [5.558, 4.327, 3.168], [1.07, 9.944, 9.803], [1.123, 6.054, 0.07], [8.043, 6.023, 8.516], [4.602, 5.981, 1.292], [4.402, 8.566, 5.909], [0.338, 6.765, 3.307], [7.724, 3.107, 3.312], [2.362, 8.145, 1.616], [7.435, 6.238, 2.402], [4.922, 1.003, 8.95], [7.695, 1.119, 0.287], [1.862, 6.488, 5.406], [8.831, 2.46, 7.366], [1.627, 5.055, 7.865], [2.738, 0.415, 7.515], [9.79, 4.788, 6.991], [4.051, 9.796, 2.978], [0.726, 3.431, 10.517], [9.133, 8.137, 3.654], [0.846, 4.106, 5.556], [4.156, 5.958, 7.035], [2.838, 8.497, 7.961], [9.343, 10.28, 5.298], [0.876, 2.409, 7.848], [6.43, 0.285, 2.416], [0.447, 9.736, 2.879], [5.947, 8.035, 8.009], [4.378, 1.975, 1.294]], "Ta": [[3.817, 5.066, 3.043], [6.354, 6.741, 0.955], [2.914, 9.679, 6.509], [9.316, 1.942, 10.677], [5.257, 10.867, 3.934], [0.773, 9.884, 0.765], [9.554, 9.985, 3.341], [2.733, 4.986, 6.316], [0.468, 4.434, 1.168], [6.262, 8.225, 5.951], [9.801, 9.134, 6.991], [7.997, 4.242, 7.919], [0.983, 0.48, 8.622], [7.762, 7.855, 9.03], [3.939, 1.119, 10.643], [8.377, 0.994, 6.253]], "Ti": [[7.072, 10.272, 0.705], [2.773, 6.476, 0.428], [3.983, 9.246, 1.099], [10.653, 3.193, 6.667], [5.34, 4.413, 10.101]], "Zr": [[2.195, 3.625, 9.133], [4.197, 7.181, 8.668], [4.599, 1.589, 7.122], [9.381, 7.268, 1.812], [9.759, 2.82, 3.387], [6.158, 2.419, 2.19], [10.778, 5.907, 5.189], [1.912, 7.919, 3.661], [7.283, 4.948, 4.244]]}}, "run_times": ["melt and quench on the learned potential PET-MAD-S 1.6 (with VASP's single points, to correct its pressure), 6 runs (98 to 102 atoms): 5,520 to 7,602 s each on 4 vCPUs (AMD EPYC).", "r²SCAN+rVV10 relaxation in VASP, 6 runs (98 to 102 atoms): 397 to 1,323 s each on 16 vCPUs (AMD EPYC, Intel Xeon).", "r²SCAN response to a field in VASP, 4 runs (98 to 102 atoms): 1,607 to 2,631 s each on 16 vCPUs (AMD EPYC).", "r²SCAN+rVV10 force constants in VASP, 4 runs (98 to 102 atoms): 712 to 966 s each on 16 vCPUs (AMD EPYC, Intel Xeon).", "r²SCAN+rVV10 elastic constants in VASP, 5 runs (98 to 102 atoms): 1,263 to 1,555 s each on 16 vCPUs (AMD EPYC, Intel Xeon).", "HSE06 levels in VASP, 4 runs (98 to 102 atoms): 168 to 308 s each on 16 vCPUs (AMD EPYC, Intel Xeon).", "r²SCAN optical spectrum in VASP, 4 runs (98 to 102 atoms): 685 to 1,333 s each on 16 vCPUs (AMD EPYC, Intel Xeon).", "r²SCAN+rVV10 elastic constants in VASP, with no result: 1,110 s on 16 vCPUs (AMD EPYC)."]}